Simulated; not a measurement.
{"title": "Ligand exchange on a hydrogen-ended face, on Si(100)-(2×1), with one H on each dimer atom: NiCp₂ binds at Si–H and loses Cp as CpH", "sort": "ligand exchange on a hydrogen-ended face", "process": "Steps of this sort occur in a precursor's half-cycle of atomic layer deposition. These molecules and this surface are one of many combinations that were calculated for comparison, and need not be a working process.", "equation": "Si–H* + NiCp₂ → Si–Ni(C₅H₅)* + CpH", "notation": "A star marks what is bound to the surface. Cp is cyclopentadienyl.", "surface": "Si(100)-(2×1), with one H on each dimer atom", "molecules": ["NiCp₂, bis(cyclopentadienyl)nickel", "CpH, cyclopentadiene"], "series": [{"series": "on several surfaces: NiCp₂ binds at X–H and loses Cp as CpH", "what_changes": "the surface", "here": "Si(100)-(2×1), with one H on each dimer atom"}, {"series": "on Si(100)-(2×1), with one H on each dimer atom: M(C₅H₅)₂ binds at Si–H and loses Cp as CpH", "what_changes": "the central atom M", "here": "Ni"}, {"series": "on Si(100)-(2×1), with one H on each dimer atom: NiL₂ binds at Si–H and loses L as HL", "what_changes": "the ligand L", "here": "Cp"}], "method": {"slab": "The slab was cut from the bulk crystal, with 7 atomic layers and an H-capped back. The lowest 2 layers and their H are held. The cell has r²SCAN+rVV10's own lattice constants. This is the flat monohydride, whereas a wafer that was last cleaned in HF is rougher and richer in H. For this record DFT relaxed all but the 32 held atoms of the slab's 80 (Si₅₆H₂₄), in a periodic cell of 10.87 by 10.87 Å at 90° (1.18 nm²) that is 27.5 Å high.", "dft": "Plane-wave PAW DFT in our DFT code, with a cutoff of 510 eV (around which the plane waves fade out), a 2×2 mesh of k-points shifted from Γ by 0.5 and 0.5 of a step, Gaussian smearing of 0.01 eV and a dipole correction. Each gas is one molecule in a box, at the same cutoff. Structures were converged on r²SCAN+rVV10's own forces, to 0.03 eV/Å unless a doubt says otherwise, by our optimiser, in which a learned potential only chooses the next point. Each energy is then a single point with a search for lower electronic states, magnetic ones included. The values in HSE06-D3(BJ), rev-vdW-DF2, RPBE and ωB97M-V are such single points on r²SCAN+rVV10's structures, and not those methods' own minima or saddles. RPBE has no dispersion term, so can put a state that dispersion binds, as it does a large adsorbed molecule, far too high.", "search": "Paths were searched with the potential PET-MAD (PET-MAD-S 1.6, learned from r²SCAN without spin), with D3(BJ) added. From 2 choices of reacting atoms it relaxed 203 poses with the bonds half made, tried to climb from 15 of them to saddles, and drove the bonds from 20 other starts, and found 33 paths, repeats included. A second learned potential made 140 further searches for saddles and relaxed 200 poses of the adsorbed gas. 7 of the lowest paths were then tried in DFT. Each saddle has a negative curvature in DFT, and was followed down on both sides. A lower path, or another reaction altogether, may exist. Any barrier between the gas and the path's start wasn't searched for in DFT.", "clusters": "A value “on a cluster” is the slab's in HSE06-D3(BJ), plus the named method's less HSE06-D3(BJ)'s on C10H28NiSi10, which is cut from each structure around the reacting atoms, with H on its 14 cut bonds. A gas is its own cluster. Those runs are our DFT code's, all-electron and scalar-relativistic, with the functionals in x2c-TZVPPall with added diffuse functions, and with no counterpoise correction. Whatever the cluster leaves out, such as most of a molecule's binding by dispersion, stays the hybrid's.", "zero_point_terms": "They are harmonic, from the vibrations of 17 atoms at and around the reacting bonds, with all the others held. Each is for r²SCAN+rVV10's own states, and needn't suit a method whose value is between others. None is given for a value whose free molecule isn't wholly among those atoms.", "warnings": "The optimiser's points go through the program's interface for dynamics, which can warn of a trajectory's energy whenever the search jumps to an unrelated structure. A real change of electronic state at a given structure shows against its single point, and is then listed as a doubt."}, "known_errors": ["This sort of step hasn't been checked against measurements. Where 17 of our saddles' energies from the gas were set against experiments, mostly for small molecules on silicon and metals, r²SCAN+rVV10 was off by 0.38 eV on average (70% of their mean size), and too low in 16. On the same structures the error was 0.30 eV (55%) in rev-vdW-DF2, 0.28 eV (51%) in RPBE.", "In 97 random steps of this kind, searched with one potential, a second search with twice the tries found a path more than 0.1 eV lower, or one with no barrier, in 16, where barriers averaged 0.9 eV. Three slower ones hadn't ended, and neither search can find a mechanism that wasn't among its routes.", "On our structures, mostly of non-metals, VASP's single points repeated 133 of r²SCAN+rVV10's barriers to 0.008 eV on average (1% of their mean size), and 159 reaction energies to 0.012 eV (1%). A finer k-mesh moved such values by under 0.01 eV on average (under 1%), and by 0.17 eV at most.", "Energies are electronic ones, extrapolated to no smearing, with no zero-point, thermal or entropy terms and no spin–orbit coupling. They hold for this slab and coverage, and the slab's size wasn't varied for this case."], "doubts": ["Some of these results are doubtful; see the notes after them."], "reacting_bonds": {"site_and_mechanism": "at a SiH bonded to three Si, with that group's own hydrogen", "bonds_to_form": ["H79–C92", "Ni81–Si55"], "bonds_to_break": ["Si55–H79"], "bonds_free_to_break_or_stay": ["Ni81–C92", "Ni81–C93", "Ni81–C94", "Ni81–C95", "Ni81–C96"]}, "outcome": "Three saddles were found on the path.", "values": [{"quantity": "barrier", "definition": "The energy of saddle 3 less that of the adsorbed complex. It's the path's largest rise from a minimum to a later saddle. The path itself starts 0.04 eV above the latter, and no barrier between those two was calculated. In rev-vdW-DF2, another of the path's saddles or minima gives a larger value, which is the one given.", "eV": {"r²SCAN+rVV10": 0.78, "HSE06-D3(BJ)": 1.2, "rev-vdW-DF2": 0.72, "RPBE": 1.02, "ωB97M-V on a cluster": null}, "agreement": "The slab's 3 methods with dispersion span 0.48 eV, or 62% of r²SCAN+rVV10's value.", "zero_point_term_to_add_eV": {"r²SCAN+rVV10": -0.02}}, {"quantity": "saddle's energy from the gas", "definition": "The energy of saddle 3 less that of the reactants apart. It's negative where the saddle lies below the gas's level. In rev-vdW-DF2, another of the path's saddles or minima gives a larger value, which is the one given.", "eV": {"r²SCAN+rVV10": 0.29, "HSE06-D3(BJ)": 0.6, "rev-vdW-DF2": 0.24, "RPBE": 1.38, "ωB97M-V on a cluster": null}, "agreement": "The slab's 3 methods with dispersion agree on the sign, and span 0.36 eV, or 124% of r²SCAN+rVV10's value. RPBE, without dispersion, has the same sign as r²SCAN+rVV10."}, {"quantity": "reverse barrier", "definition": "The energy of saddle 1 less that of intermediate 2. It's the largest such rise on the way back from the path's end. In HSE06-D3(BJ) and RPBE, another of the path's saddles or minima gives a larger value, which is the one given.", "eV": {"r²SCAN+rVV10": 0.41, "HSE06-D3(BJ)": 0.27, "rev-vdW-DF2": 0.7, "RPBE": 0.38, "ωB97M-V on a cluster": null}, "agreement": "The slab's 3 methods with dispersion span 0.43 eV, or 105% of r²SCAN+rVV10's value.", "zero_point_term_to_add_eV": {"r²SCAN+rVV10": -0.05}}, {"quantity": "largest rise", "definition": "Each method's own largest rise from one state to a later one, between the reactants and the products, among the states that it calculated. In r²SCAN+rVV10 it's from the adsorbed complex to saddle 3.", "eV": {"r²SCAN+rVV10": 0.78, "HSE06-D3(BJ)": 1.2, "rev-vdW-DF2": 0.72, "RPBE": 1.38, "ωB97M-V on a cluster": null}, "agreement": "The slab's 3 methods with dispersion span 0.48 eV, or 62% of r²SCAN+rVV10's value.", "zero_point_term_to_add_eV": {"r²SCAN+rVV10": -0.02}}, {"quantity": "adsorption energy", "definition": "The energy of the adsorbed complex less that of the reactants apart. It's negative where the gas binds, before it reacts. Only places near the reacting sites were searched.", "eV": {"r²SCAN+rVV10": -0.49, "HSE06-D3(BJ)": -0.6, "rev-vdW-DF2": -0.48, "RPBE": 0.36, "ωB97M-V on a cluster": null}, "agreement": "The slab's 3 methods with dispersion agree on the sign, and span 0.12 eV, or 24% of r²SCAN+rVV10's value. RPBE, without dispersion, has the opposite sign to r²SCAN+rVV10."}, {"quantity": "reaction energy", "definition": "The energy of the products apart less that of the reactants apart. It's negative where the step releases energy. The surface after was relaxed from this path's end, and may not be in its lowest form.", "eV": {"r²SCAN+rVV10": -0.03, "HSE06-D3(BJ)": 0.3, "rev-vdW-DF2": -0.45, "RPBE": 0.21, "ωB97M-V on a cluster": null}, "agreement": "The slab's 3 methods with dispersion disagree on the sign, and span 0.75 eV."}, {"quantity": "reaction energy before anything leaves", "definition": "The energy of the path's end less that of the reactants apart.", "eV": {"r²SCAN+rVV10": 0.01, "HSE06-D3(BJ)": 0.33, "rev-vdW-DF2": -0.36, "RPBE": 1.04, "ωB97M-V on a cluster": null}, "agreement": "The slab's 3 methods with dispersion disagree on the sign, and span 0.69 eV."}, {"quantity": "desorption energy of what leaves", "definition": "The energy of the products apart less that of the path's end. It includes the surface's relaxation afterwards, and no barrier to it was searched for.", "eV": {"r²SCAN+rVV10": -0.04, "HSE06-D3(BJ)": -0.03, "rev-vdW-DF2": -0.09, "RPBE": -0.83, "ωB97M-V on a cluster": null}, "agreement": "The slab's 3 methods with dispersion agree on the sign, and span 0.06 eV. RPBE, without dispersion, has the same sign as r²SCAN+rVV10.", "zero_point_term_to_add_eV": {"r²SCAN+rVV10": 0.0}}], "rate_constants": {"about": "log₁₀ of rates in s⁻¹ over one saddle at one site, by harmonic transition-state theory. Each takes its method's energies, and r²SCAN+rVV10's quantum vibrations of the atoms that the zero-point terms cover, with those under 50 cm⁻¹ raised to that. The spread is that of the methods with dispersion. It isn't the whole error, since tunnelling, other paths, anharmonic motion and the other atoms' entropy are left out. None is given where a barrier is too low for the theory, or from a molecule that the method binds by under 3kT. They haven't been checked against measurements, and aren't rates of growth or etching.", "tables": [{"of": "From the adsorbed complex over saddle 3. The molecule can desorb instead, so this doesn't rank gases by how readily they react. In rev-vdW-DF2 another saddle or minimum gives a larger rise, so there the step is probably slower.", "rates": [{"celsius": 100, "log10_per_second": {"r²SCAN+rVV10": 2.0, "HSE06-D3(BJ)": -3.7, "rev-vdW-DF2": 7.2, "RPBE": null}, "spread_in_decades": 10.9}, {"celsius": 200, "log10_per_second": {"r²SCAN+rVV10": 4.2, "HSE06-D3(BJ)": -0.3, "rev-vdW-DF2": 8.3, "RPBE": null}, "spread_in_decades": 8.6}, {"celsius": 300, "log10_per_second": {"r²SCAN+rVV10": 5.6, "HSE06-D3(BJ)": 1.9, "rev-vdW-DF2": 9.0, "RPBE": null}, "spread_in_decades": 7.1}, {"celsius": 400, "log10_per_second": {"r²SCAN+rVV10": 6.6, "HSE06-D3(BJ)": 3.5, "rev-vdW-DF2": 9.5, "RPBE": null}, "spread_in_decades": 6.0}]}, {"of": "Backwards from intermediate 2 over saddle 1. The molecule can desorb instead, so this doesn't rank gases by how readily they react. In HSE06-D3(BJ) and RPBE another saddle or minimum gives a larger rise, so there the step is probably slower.", "rates": [{"celsius": 100, "log10_per_second": {"r²SCAN+rVV10": 8.3, "HSE06-D3(BJ)": null, "rev-vdW-DF2": null, "RPBE": null}}, {"celsius": 200, "log10_per_second": {"r²SCAN+rVV10": 9.4, "HSE06-D3(BJ)": null, "rev-vdW-DF2": null, "RPBE": null}}, {"celsius": 300, "log10_per_second": {"r²SCAN+rVV10": 10.2, "HSE06-D3(BJ)": null, "rev-vdW-DF2": null, "RPBE": null}}]}]}, "notes": ["A separate search over sites and conformers found no product of this equation alone that lies more than 0.05 eV below this path's.", "rev-vdW-DF2's values are less sure, since the program warned of saddle 2 (changed spin).", "ωB97M-V on a cluster gave no energy for the arriving gas, saddle 1, saddle 2, the path's end and the adsorbed complex. A closed shell or a doublet on the cluster can't stand for the slab's spin."], "states": {"about": "All of these are r²SCAN+rVV10's, unless a key names another method. An atom's number is its place in the cell, and a bonded neighbour is any atom within about 1.3 times the sum of the covalent radii, which at a saddle can be a mere contact. Energies count from the surface before the step, with any arriving gas far away. An imaginary wavenumber is from DFT's curvature along a direction that the optimiser's model gave, so its size is a lower limit. Stiff vibrations are the harmonic ones above 1300 cm⁻¹, of the atoms around the reacting bonds alone. Bader's charges are left out where their basins were doubtful, and on a slab with covalent bonds between like atoms, where their signs can mislead. Löwdin's are on another scale, and are too positive by the electrons that their orbitals miss, as their mean shows. Atoms' moments are Hirshfeld's. A slab's gap and edges are those of the whole thin slab at its k-points, surface states and underside included, so they aren't the material's own. Those points omit Γ, so they can overstate even the slab's gap, and serve only to compare states. Where a molecule has no bound empty level, its LUMO is a state of its box. The dipole is the whole cell's, and is positive where its positive end is on top.", "in_order": [{"state": "the surface before the step", "is": "a minimum", "lengths_Å": {"Si55–H79": 1.49}, "stiff_vibrations_per_cm": [2155, 2161], "bonded_neighbours_Å": {"Si55": "H79 1.49, Si42 2.36, Si47 2.36, Si54 2.41", "H79": "Si55 1.49"}, "loewdin_charges_e": {"Si55": 0.15, "H79": -0.04, "mean of all atoms": 0.04}, "gap_eV": {"r²SCAN+rVV10": 1.69, "HSE06-D3(BJ)": 2.12}, "band_edges_from_the_vacuum_eV": {"r²SCAN+rVV10": {"highest_filled": -5.24, "lowest_empty": -3.56}, "HSE06-D3(BJ)": {"highest_filled": -5.49, "lowest_empty": -3.37}}, "dipole_e_Å": 0.04}, {"state": "the arriving gas", "is": "a molecule of NiC₁₀H₁₀", "lengths_Å": {"Ni81–C92": 2.17, "Ni81–C93": 2.17, "Ni81–C94": 2.17, "Ni81–C95": 2.17, "Ni81–C96": 2.17}, "bonded_neighbours_Å": {"Ni81": "10 C at 2.17 to 2.17", "C92": "H97 1.08, C93 1.42, C96 1.42, Ni81 2.17", "C93": "H98 1.08, C92 1.42, C94 1.42, Ni81 2.17", "C94": "H99 1.08, C95 1.42, C93 1.42, Ni81 2.17", "C95": "H100 1.08, C96 1.42, C94 1.42, Ni81 2.17", "C96": "H101 1.08, C95 1.42, C92 1.42, Ni81 2.17"}, "loewdin_charges_e": {"Ni81": 1.14, "C92": -0.23, "C93": -0.24, "C94": -0.24, "C95": -0.24, "C96": -0.24, "mean of all atoms": 0.04}, "moments_muB": {"molecule": 2.0, "Ni81": 1.23}, "homo_lumo_gap_eV": {"r²SCAN+rVV10": 1.9, "HSE06-D3(BJ)": 3.51}}, {"state": "the adsorbed complex", "is": "a minimum off the path, the lowest that was found with the gas whole, which may lie at another site", "energy_eV": -0.49, "lengths_Å": {"Ni81–C92": 2.17, "Ni81–C93": 2.17, "Ni81–C94": 2.17, "Ni81–C95": 2.17, "Ni81–C96": 2.17, "Ni81–H79": 3.28, "Ni81–H76": 3.28}, "bonded_neighbours_Å": {"H76": "Si52 1.49", "H79": "Si55 1.49", "Ni81": "10 C at 2.17 to 2.17", "C92": "H97 1.08, C93 1.42, C96 1.42, Ni81 2.17", "C93": "H98 1.08, C92 1.42, C94 1.42, Ni81 2.17", "C94": "H99 1.08, C93 1.42, C95 1.42, Ni81 2.17", "C95": "H100 1.08, C96 1.42, C94 1.42, Ni81 2.17", "C96": "H101 1.08, C95 1.42, C92 1.42, Ni81 2.17"}, "loewdin_charges_e": {"H76": -0.06, "H79": -0.06, "Ni81": 1.14, "C92": -0.23, "C93": -0.23, "C94": -0.23, "C95": -0.23, "C96": -0.23, "mean of all atoms": 0.04}, "moments_muB": {"cell": 2.0, "Ni81": 1.23}, "gap_eV": {"r²SCAN+rVV10": 0.67, "HSE06-D3(BJ)": 1.55}, "dipole_e_Å": 0.17}, {"state": "the path's start", "is": "a minimum", "energy_eV": -0.45, "lengths_Å": {"H79–C92": 3.03, "Ni81–Si55": 4.64, "Si55–H79": 1.49, "Ni81–C92": 2.16, "Ni81–C93": 2.16, "Ni81–C94": 2.18, "Ni81–C95": 2.18, "Ni81–C96": 2.17}}, {"state": "saddle 1", "is": "a saddle", "energy_eV": 0.27, "lengths_Å": {"H79–C92": 2.8, "Ni81–Si55": 3.69, "Si55–H79": 1.5, "Ni81–C92": 2.07, "Ni81–C93": 2.7, "Ni81–C94": 3.04, "Ni81–C95": 2.72, "Ni81–C96": 2.08}, "angles_deg": {"Si55–H79–C92": 125, "Ni81–C92–H79": 53, "H79–Si55–Ni81": 16, "C92–Ni81–Si55": 79, "C93–Ni81–Si55": 109, "C94–Ni81–Si55": 126, "C95–Ni81–Si55": 113, "C96–Ni81–Si55": 82}, "imaginary_wavenumber_per_cm": 120, "bonded_neighbours_Å": {"Si55": "H79 1.50, Si42 2.36, Si47 2.36, Si54 2.40", "H79": "Si55 1.50", "Ni81": "C92 2.07, C96 2.08, C83 2.12, C84 2.14, C85 2.14, C82 2.14, C86 2.14", "C92": "H97 1.08, C93 1.43, C96 1.44, Ni81 2.07", "C93": "H98 1.08, C94 1.40, C92 1.43", "C94": "H99 1.08, C93 1.40, C95 1.40", "C95": "H100 1.08, C94 1.40, C96 1.43", "C96": "H101 1.08, C95 1.43, C92 1.44, Ni81 2.08"}, "loewdin_charges_e": {"Si55": 0.14, "H79": -0.09, "Ni81": 1.08, "C92": -0.31, "C93": -0.16, "C94": -0.2, "C95": -0.16, "C96": -0.31, "mean of all atoms": 0.04}, "moments_muB": {"cell": 2.0, "Ni81": 1.23, "C95": 0.18, "C93": 0.18}, "gap_eV": {"r²SCAN+rVV10": 1.16, "HSE06-D3(BJ)": 1.88}, "dipole_e_Å": 0.12}, {"state": "intermediate 1", "is": "a minimum", "energy_eV": 0.17, "lengths_Å": {"H79–C92": 2.71, "Ni81–Si55": 3.17, "Si55–H79": 1.54, "Ni81–C92": 2.07, "Ni81–C93": 2.88, "Ni81–C94": 3.29, "Ni81–C95": 2.91, "Ni81–C96": 2.09}, "other_bonds_since_the_reactants": "H79–Ni81 formed"}, {"state": "saddle 2", "is": "a saddle", "energy_eV": 0.25, "lengths_Å": {"H79–C92": 2.75, "Ni81–Si55": 2.79, "Si55–H79": 1.57, "Ni81–C92": 2.04, "Ni81–C93": 2.92, "Ni81–C94": 3.39, "Ni81–C95": 3.03, "Ni81–C96": 2.17}, "angles_deg": {"Si55–H79–C92": 103, "Ni81–C92–H79": 36, "H79–Si55–Ni81": 29, "C92–Ni81–Si55": 90, "C93–Ni81–Si55": 116, "C94–Ni81–Si55": 129, "C95–Ni81–Si55": 118, "C96–Ni81–Si55": 93}, "imaginary_wavenumber_per_cm": 91, "bonded_neighbours_Å": {"Si55": "H79 1.57, Si47 2.37, Si42 2.37, Si54 2.39, Ni81 2.79", "H79": "Si55 1.57, Ni81 1.62", "Ni81": "H79 1.62, C92 2.04, C85 2.14, C82 2.14, C86 2.15, C83 2.16, C84 2.16, C96 2.17, Si55 2.79", "C92": "H97 1.09, C96 1.44, C93 1.45, Ni81 2.04", "C93": "H98 1.08, C94 1.39, C92 1.45", "C94": "H99 1.08, C93 1.39, C95 1.41", "C95": "H100 1.08, C94 1.41, C96 1.42", "C96": "H101 1.08, C95 1.42, C92 1.44, Ni81 2.17"}, "loewdin_charges_e": {"Si55": 0.11, "H79": -0.11, "Ni81": 1.04, "C92": -0.31, "C93": -0.14, "C94": -0.19, "C95": -0.14, "C96": -0.27, "mean of all atoms": 0.04}, "moments_muB": {"cell": 2.0, "Ni81": 1.08, "C95": 0.2, "C93": 0.19}, "gap_eV": {"r²SCAN+rVV10": 0.97, "HSE06-D3(BJ)": 1.66}, "dipole_e_Å": 0.09}, {"state": "intermediate 2", "is": "a minimum", "energy_eV": -0.14, "lengths_Å": {"H79–C92": 2.43, "Ni81–Si55": 2.26, "Si55–H79": 1.91, "Ni81–C92": 2.0, "Ni81–C93": 2.83, "Ni81–C94": 3.68, "Ni81–C95": 3.68, "Ni81–C96": 2.82}, "bonded_neighbours_Å": {"Si55": "Ni81 2.26, Si42 2.40, Si47 2.40, Si54 2.41", "H79": "Ni81 1.46", "Ni81": "H79 1.46, C92 2.00, C85 2.10, C83 2.10, C82 2.12, C86 2.12, C84 2.14, Si55 2.26", "C92": "H97 1.09, C93 1.47, C96 1.47, Ni81 2.00", "C93": "H98 1.08, C94 1.36, C92 1.47", "C94": "H99 1.08, C93 1.36, C95 1.45", "C95": "H100 1.08, C96 1.36, C94 1.45", "C96": "H101 1.08, C95 1.36, C92 1.47"}, "loewdin_charges_e": {"Si55": 0.06, "H79": -0.08, "Ni81": 0.92, "C92": -0.29, "C93": -0.16, "C94": -0.17, "C95": -0.17, "C96": -0.17, "mean of all atoms": 0.04}, "gap_eV": {"r²SCAN+rVV10": 1.6, "HSE06-D3(BJ)": 2.09}, "dipole_e_Å": 0.31, "other_bonds_since_the_reactants": "H79–Ni81 formed"}, {"state": "saddle 3", "is": "a saddle", "energy_eV": 0.29, "lengths_Å": {"H79–C92": 1.54, "Ni81–Si55": 2.26, "Si55–H79": 2.47, "Ni81–C92": 2.05, "Ni81–C93": 2.51, "Ni81–C94": 3.41, "Ni81–C95": 3.63, "Ni81–C96": 2.99}, "angles_deg": {"Si55–H79–C92": 102, "Ni81–C92–H79": 44, "H79–Si55–Ni81": 35, "C92–Ni81–Si55": 94, "C93–Ni81–Si55": 97, "C94–Ni81–Si55": 117, "C95–Ni81–Si55": 128, "C96–Ni81–Si55": 119}, "imaginary_wavenumber_per_cm": 644, "bonded_neighbours_Å": {"Si55": "Ni81 2.26, Si42 2.39, Si47 2.39, Si54 2.41", "H79": "Ni81 1.44", "Ni81": "H79 1.44, C92 2.05, C86 2.06, C85 2.09, C82 2.14, C83 2.14, C84 2.16, Si55 2.26", "C92": "H97 1.09, C96 1.48, C93 1.49, Ni81 2.05", "C93": "H98 1.08, C94 1.36, C92 1.49", "C94": "H99 1.08, C93 1.36, C95 1.44", "C95": "H100 1.08, C96 1.36, C94 1.44", "C96": "H101 1.08, C95 1.36, C92 1.48"}, "loewdin_charges_e": {"Si55": -0.02, "H79": 0.04, "Ni81": 0.88, "C92": -0.24, "C93": -0.17, "C94": -0.18, "C95": -0.14, "C96": -0.18, "mean of all atoms": 0.04}, "gap_eV": {"r²SCAN+rVV10": 1.55, "HSE06-D3(BJ)": 2.08}, "dipole_e_Å": 0.36, "other_bonds_since_the_reactants": "H79–Ni81 formed"}, {"state": "the path's end", "is": "a minimum", "energy_eV": 0.01, "lengths_Å": {"H79–C92": 1.18, "Ni81–Si55": 2.26, "Si55–H79": 2.94, "Ni81–C92": 2.32, "Ni81–C93": 2.09, "Ni81–C94": 2.99, "Ni81–C95": 3.56, "Ni81–C96": 3.29}, "bonded_neighbours_Å": {"Si55": "Ni81 2.26, Si47 2.40, Si42 2.40, Si54 2.42", "H79": "C92 1.18, Ni81 1.75", "Ni81": "H79 1.75, C86 2.07, C85 2.07, C93 2.09, C83 2.16, C84 2.16, C82 2.18, C92 2.32, Si55 2.26", "C92": "H97 1.09, H79 1.18, C96 1.46, C93 1.51, Ni81 2.32", "C93": "H98 1.08, C94 1.40, C92 1.51, Ni81 2.09", "C94": "H99 1.08, C93 1.40, C95 1.42", "C95": "H100 1.08, C96 1.37, C94 1.42", "C96": "H101 1.08, C95 1.37, C92 1.46"}, "loewdin_charges_e": {"Si55": -0.06, "H79": 0.15, "Ni81": 0.87, "C92": -0.24, "C93": -0.26, "C94": -0.14, "C95": -0.14, "C96": -0.16, "mean of all atoms": 0.04}, "gap_eV": {"r²SCAN+rVV10": 1.19, "HSE06-D3(BJ)": 1.93}, "dipole_e_Å": 0.43, "other_bonds_since_the_reactants": "H79–Ni81 formed"}, {"state": "the surface after the step", "is": "a minimum", "lengths_Å": {"Ni81–Si55": 2.28}, "stiff_vibrations_per_cm": [2144], "bonded_neighbours_Å": {"Si55": "Ni81 2.28, Si42 2.30, Si47 2.33, Si54 2.37", "Ni81": "C86 2.08, C85 2.10, C82 2.11, C84 2.12, C83 2.16, Si42 2.25, Si55 2.28, Si50 2.34"}, "loewdin_charges_e": {"Si55": 0.02, "Ni81": 0.76, "mean of all atoms": 0.04}, "gap_eV": {"r²SCAN+rVV10": 1.28, "HSE06-D3(BJ)": 1.7}, "band_edges_from_the_vacuum_eV": {"r²SCAN+rVV10": {"highest_filled": -4.57, "lowest_empty": -3.29}, "HSE06-D3(BJ)": {"highest_filled": -4.8, "lowest_empty": -3.1}}, "dipole_e_Å": 0.28, "other_bonds_since_the_reactants": "Si42–Ni81 and Si50–Ni81 formed"}, {"state": "the leaving gas", "is": "a molecule of C₅H₆", "lengths_Å": {"H79–C92": 1.1}, "bonded_neighbours_Å": {"H79": "C92 1.10", "C92": "H79 1.10, H97 1.10, C93 1.50, C96 1.50", "C93": "H98 1.08, C94 1.35, C92 1.50", "C94": "H99 1.08, C93 1.35, C95 1.46", "C95": "H100 1.08, C96 1.35, C94 1.46", "C96": "H101 1.08, C95 1.35, C92 1.50"}, "loewdin_charges_e": {"H79": 0.23, "C92": -0.28, "C93": -0.14, "C94": -0.14, "C95": -0.14, "C96": -0.14, "mean of all atoms": 0.04}, "homo_lumo_gap_eV": {"r²SCAN+rVV10": 4.15, "HSE06-D3(BJ)": 5.0}}]}, "structures": {"about": "Positions in Å of the reacting groups and the atoms that hold them, with the vacuum along +z. The slab is periodic in its plane, so two bonded atoms may be printed a cell apart. The minima and saddles are r²SCAN+rVV10's.", "the path's start": "Si42 6.87 9.43 13.71; Si47 9.59 12.15 13.74; Si54 10.36 8.65 14.94; Si55 8.66 10.35 14.94; H79 8.26 10.71 16.34; Ni81 9.28 12.46 19.03; C82 11.39 11.98 19.09; C83 10.85 11.90 20.40; C84 9.85 10.89 20.40; C85 9.77 10.34 19.09; C86 10.72 11.02 18.28; H87 12.16 12.66 18.76; H88 11.14 12.51 21.25; H89 9.24 10.60 21.25; H90 9.10 9.57 18.76; H91 10.90 10.84 17.23; C92 8.22 13.52 17.47; C93 8.89 14.46 18.30; C94 8.36 14.35 19.61; C95 7.37 13.33 19.60; C96 7.28 12.82 18.28; H97 8.41 13.35 16.42; H98 9.68 15.13 17.99; H99 8.68 14.91 20.47; H100 6.79 13.00 20.45; H101 6.63 12.03 17.95", "saddle 1": "Si42 6.87 9.43 13.72; Si47 9.59 12.15 13.73; Si54 10.38 8.63 14.92; Si55 8.69 10.33 14.93; H79 8.36 10.66 16.36; Ni81 8.77 11.69 18.36; C82 10.75 11.87 19.15; C83 9.81 11.73 20.21; C84 9.17 10.46 20.06; C85 9.69 9.84 18.90; C86 10.67 10.71 18.34; H87 11.38 12.73 18.98; H88 9.59 12.46 20.97; H89 8.39 10.07 20.69; H90 9.39 8.88 18.50; H91 11.25 10.53 17.45; C92 7.83 13.23 17.35; C93 7.96 14.27 18.33; C94 7.08 14.01 19.38; C95 6.41 12.81 19.11; C96 6.85 12.31 17.85; H97 8.21 13.28 16.33; H98 8.66 15.09 18.27; H99 7.00 14.59 20.29; H100 5.69 12.32 19.76; H101 6.35 11.54 17.28", "saddle 2": "Si42 6.89 9.44 13.72; Si47 9.59 12.15 13.77; Si54 10.41 8.60 14.90; Si55 8.72 10.30 14.97; H79 8.09 10.25 16.40; Ni81 8.61 11.21 17.60; C82 10.32 11.75 18.76; C83 9.22 11.56 19.65; C84 8.78 10.23 19.52; C85 9.61 9.58 18.56; C86 10.58 10.52 18.11; H87 10.88 12.67 18.63; H88 8.76 12.33 20.25; H89 7.94 9.78 20.03; H90 9.52 8.56 18.23; H91 11.37 10.33 17.40; C92 7.65 12.91 16.99; C93 7.68 13.95 17.99; C94 6.70 13.68 18.94; C95 6.04 12.49 18.58; C96 6.60 12.00 17.37; H97 8.00 13.07 15.97; H98 8.38 14.77 18.00; H99 6.53 14.25 19.84; H100 5.24 12.02 19.13; H101 6.12 11.27 16.73", "saddle 3": "Si42 6.92 9.45 13.78; Si47 9.58 12.11 13.78; Si54 10.42 8.59 14.87; Si55 8.73 10.30 15.10; H79 7.00 10.39 16.86; Ni81 8.34 10.72 17.29; C82 9.83 11.43 18.64; C83 8.67 11.06 19.37; C84 8.42 9.68 19.17; C85 9.38 9.19 18.26; C86 10.25 10.29 17.92; H87 10.26 12.42 18.59; H88 8.05 11.73 19.95; H89 7.60 9.12 19.59; H90 9.45 8.19 17.89; H91 11.11 10.24 17.27; C92 6.70 11.89 16.91; C93 7.57 13.09 17.01; C94 7.19 13.82 18.10; C95 6.08 13.16 18.73; C96 5.76 12.03 18.05; H97 6.23 11.74 15.93; H98 8.33 13.35 16.28; H99 7.65 14.74 18.44; H100 5.57 13.53 19.61; H101 4.96 11.34 18.26", "the path's end": "Si42 6.92 9.46 13.79; Si47 9.58 12.10 13.78; Si54 10.42 8.60 14.87; Si55 8.73 10.31 15.12; H79 6.62 10.45 17.17; Ni81 8.33 10.75 17.31; C82 9.83 11.26 18.80; C83 8.62 10.88 19.44; C84 8.30 9.54 19.10; C85 9.25 9.10 18.16; C86 10.21 10.19 17.97; H87 10.32 12.21 18.87; H88 8.03 11.52 20.09; H89 7.44 8.98 19.44; H90 9.30 8.13 17.70; H91 11.09 10.14 17.35; C92 6.17 11.51 16.96; C93 7.29 12.53 16.96; C94 7.07 13.36 18.06; C95 5.92 12.93 18.77; C96 5.34 11.87 18.11; H97 5.68 11.32 16.00; H98 7.79 12.87 16.06; H99 7.67 14.23 18.30; H100 5.55 13.38 19.68; H101 4.49 11.30 18.44"}, "notes_on_the_results": {"doubts": ["What leaves is still bonded at the path's end (Ni81–C93), yet its leaving costs little or nothing. The surface's rearrangement afterwards probably hides that cost, so the desorption energy and the largest rise may be far too low.", "The total spin changes between saddle 2 and intermediate 2. The crossing between the spin states wasn't calculated, and may lie higher or slow the step.", "The single point of saddle 2, whose energy is the one used, lies 0.20 eV below the run that made its structure, so the two are probably in different electronic states.", "The program warned of the electronic state or energy of saddle 2 (changed spin)."]}, "run_times": ["search for the step's paths with the learned potential PET-MAD and D3(BJ) (101 atoms): 7,061 s on 16 vCPUs (Intel Xeon).", "first guesses at the step's saddles with the learned potential PET-MAD and D3(BJ) (101 atoms): 415 s on 16 vCPUs (AMD EPYC).", "searches for saddles and their ends with a learned potential, and not DFT, 3 runs (101 atoms): 19 to 486 s each on one shared H100.", "turning groups about their bonds, with no energies: 2 s on 4 vCPUs (Intel Xeon).", "relaxations with a learned potential, and not DFT, 2 runs (90 to 101 atoms): 31 to 37 s each on one shared H100.", "checks of the proposed structures with the learned potential PET-MAD and D3(BJ), 2 runs (101 atoms): 56 to 236 s each on 8 vCPUs (AMD EPYC).", "r²SCAN+rVV10 relaxation in our DFT code, with the learned potential PET-MAD choosing the steps, 9 runs (80 to 101 atoms): 26 to 972 s each on 16 vCPUs (AMD EPYC, Intel Xeon).", "r²SCAN+rVV10 single point in our DFT code, with a search for lower electronic states, 23 runs (80 to 101 atoms): 51 to 583 s each on 16 vCPUs (AMD EPYC, AMD EPYC 9755, Intel Xeon, Intel Xeon Platinum 8259CL).", "r²SCAN+rVV10 relaxation of a molecule in our DFT code, with the learned potential PET-MAD choosing the steps (21 atoms): 63 s on 16 vCPUs (AMD EPYC).", "r²SCAN+rVV10 single point of a molecule in our DFT code, with a search for lower electronic states (21 atoms): 85 s on 16 vCPUs (Intel Xeon).", "r²SCAN+rVV10 search for saddles and their ends in our DFT code, with the learned potential PET-MAD choosing the steps, 6 runs (101 atoms): 2,396 to 10,963 s each on 16 vCPUs (AMD EPYC, Intel Xeon).", "search for the lowest product with the learned potential PET-MAD and D3(BJ) (101 atoms): 267 s on 16 vCPUs (AMD EPYC).", "r²SCAN+rVV10 relaxation of a molecule in our DFT code, with the learned potential PET-MAD choosing the steps, 2 runs (11 atoms): 17 to 29 s each on 8 vCPUs (AMD EPYC, Intel Xeon).", "r²SCAN+rVV10 single point of a molecule in our DFT code, with a search for lower electronic states, 2 runs (11 atoms): 32 to 54 s each on 8 vCPUs (AMD EPYC, Intel Xeon).", "rev-vdW-DF2 single point of a molecule in our DFT code, with a search for lower electronic states (21 atoms): 29 s on 16 vCPUs (AMD EPYC).", "RPBE single point of a molecule in our DFT code, with a search for lower electronic states (21 atoms): 33 s on 16 vCPUs (Intel Xeon).", "HSE06-D3(BJ) single point of a molecule in our DFT code, with a search for lower electronic states (21 atoms): 12 s on one H100.", "rev-vdW-DF2 single point of a molecule in our DFT code, with a search for lower electronic states (11 atoms): 79 s on 8 vCPUs (Intel Xeon).", "RPBE single point of a molecule in our DFT code, with a search for lower electronic states (11 atoms): 26 s on 8 vCPUs (Intel Xeon).", "HSE06-D3(BJ) single point of a molecule in our DFT code, with a search for lower electronic states (11 atoms): 95 s on 8 vCPUs (Intel Xeon).", "rev-vdW-DF2 single point in our DFT code, with a search for lower electronic states, 2 runs (80 to 101 atoms): 31 to 164 s each on 16 vCPUs (AMD EPYC, Intel Xeon Platinum 8259CL).", "RPBE single point in our DFT code, with a search for lower electronic states, 2 runs (80 to 101 atoms): 25 to 77 s each on 16 vCPUs (AMD EPYC, Intel Xeon 6975P-C).", "HSE06-D3(BJ) single point in our DFT code, with a search for lower electronic states (80 atoms): 15 s on one H200.", "rev-vdW-DF2 single points on 6 structures in our DFT code, with a search for lower electronic states (101 atoms): 1,624 s on 16 vCPUs (Intel Xeon).", "RPBE single points on 6 structures in our DFT code, with a search for lower electronic states (101 atoms): 663 s on 16 vCPUs (Intel Xeon).", "HSE06-D3(BJ) single points on 6 structures in our DFT code, with a search for lower electronic states (101 atoms): 176 s on one H100.", "r²SCAN+rVV10 force constants by finite differences in our DFT code, 9 runs (21 to 101 atoms): 186 to 4,864 s each on 16 vCPUs (AMD EPYC, Intel Xeon, Intel Xeon 6975P-C, Intel Xeon Platinum 8259CL).", "r²SCAN+rVV10 force constants by finite differences in our DFT code (11 atoms): 649 s on 8 vCPUs (Intel Xeon).", "HSE06-D3(BJ) single point in our DFT code, with a search for lower electronic states (101 atoms): 19 s on one H100.", "ωB97M-V single point in our DFT code, with a search for lower electronic states (101 atoms): 59 s on one H100.", "single points of a molecule or a capped cluster in HSE06-D3(BJ), ωB97M-V, r²SCAN+rVV10, in a triple-zeta basis, in our DFT code, 2 runs (11 to 28 atoms): 11 to 73 s each on 8 vCPUs (Intel Xeon).", "single points of a molecule or a capped cluster in HSE06-D3(BJ), ωB97M-V, r²SCAN+rVV10, in a triple-zeta basis, in our DFT code, 3 runs (38 to 49 atoms): 109 to 125 s each on 16 vCPUs (AMD EPYC 9755, Intel Xeon)."]}